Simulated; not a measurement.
{"formula": "C10H21Cl2N3OPt", "space_group": "P-1", "property": "spin–orbit splittings at the band edges", "method": {"name": "r²SCAN with spin–orbit coupling", "program": "dft", "known_error": "In our tests on 11 semiconductors with no atom heavier than tellurium, r²SCAN's split-off energies were typically 5% under the measured ones (in Carrier and Wei, arXiv:cond-mat/0403409), while its gaps are usually too narrow, and its spin splittings have had only one test against measurement (Sakano et al., arXiv:1205.3005)."}, "notes": ["The bands, and so the gap, were made self-consistent with spin–orbit coupling, with no atom moved.", "The crystal has an inversion, which with time reversal keeps every level twofold, so no band's spins are split.", "Coordinates of k are in the reciprocal axes of the conventional cell.", "The remaining notes are on the crystal's structure and ground state.", "In a crystal of molecules, the gap in r²SCAN+rVV10 was typically 35 to 45% narrower than by G₀W₀ in our tests.", "With spin–orbit coupling a gap in r²SCAN+rVV10 is usually too narrow, so it needn't be nearer the real one than the gap without."], "caution": "The crystal's structure or ground state is in some doubt; see the notes after the results.", "structure": {"cell": {"a": 6.174, "b": 6.822, "c": 16.41, "alpha": 84.43, "beta": 100.76, "gamma": 92.16}, "sites": [["N", "2i", 0.1984, 0.2064, 0.2366], ["N", "2i", 0.2577, 0.1681, 0.4092], ["N", "2i", 0.2049, 0.7528, 0.0081], ["H", "2i", -0.0265, 0.6094, 0.5985], ["H", "2i", 0.0327, 0.5763, 0.762], ["H", "2i", 0.0594, 0.1919, 0.9396], ["H", "2i", 0.1337, 0.1769, 0.1766], ["H", "2i", 0.2204, 0.1071, 0.4646], ["H", "2i", 0.1924, 0.5044, 0.1899], ["H", "2i", 0.2239, 0.6439, 0.323], ["H", "2i", 0.291, 0.4459, 0.4569], ["H", "2i", 0.2686, 0.8294, 0.1302], ["H", "2i", 0.2244, 0.5505, 0.9212], ["H", "2i", 0.2429, 0.8029, 0.8834], ["H", "2i", 0.2636, 0.7751, 0.6663], ["H", "2i", 0.4558, 0.6589, 0.1076], ["H", "2i", 0.4731, 0.9111, 0.0711], ["H", "2i", 0.4705, 0.0233, 0.2455], ["H", "2i", 0.5244, -0.0155, 0.4102], ["H", "2i", 0.4696, 0.6921, 0.953], ["H", "2i", 0.5007, 0.2634, 0.1968], ["H", "2i", 0.5953, 0.2004, 0.4632], ["H", "2i", 0.3924, 0.4691, 0.6145], ["H", "2i", 0.428, 0.4441, 0.7233], ["Pt", "2i", -0.068, 0.9821, 0.6809], ["C", "2i", 0.0123, 0.2321, -0.0027], ["C", "2i", 0.1455, 0.4149, 0.2432], ["C", "2i", 0.2021, 0.3807, 0.4014], ["C", "2i", 0.2682, 0.4898, 0.324], ["C", "2i", 0.2902, 0.6957, 0.9372], ["C", "2i", 0.3594, 0.7899, 0.0833], ["C", "2i", 0.4409, 0.1788, 0.2487], ["C", "2i", 0.4953, 0.1419, 0.4078], ["C", "2i", 0.5164, 0.4711, 0.3293], ["C", "2i", 0.5606, 0.2522, 0.3303], ["O", "2i", 0.1505, 0.2599, 0.0604], ["Cl", "2i", 0.0532, 0.1937, 0.5781], ["Cl", "2i", 0.1355, 0.144, 0.7891]], "relaxed_in": "r²SCAN+rVV10", "starting_structure": "a measured one from the Crystallography Open Database"}, "values": {"r²SCAN_gap_without_the_coupling_eV": 3.71, "r²SCAN_gap_with_the_coupling_eV": 3.48, "valence_top_at": "near k = (−0.25, 0.33, 0.67)", "conduction_bottom_at": "near k = (−0.49, 0.48, 0.43)", "valence_spin_splitting_meV": 0, "valence_spin_splitting_coefficient_α_eV_Å": 0, "conduction_spin_splitting_meV": 0, "conduction_spin_splitting_coefficient_α_eV_Å": 0}, "ground_state": {"method": "r²SCAN+rVV10", "program": "dft", "energy_above_hull_meV_per_atom": 143, "magnetic_order": "none"}, "notes_on_the_results": {"notes": ["Without the coupling, neither edge is a threefold level that lies clear of the other bands, so no split-off energy is given.", "The remaining notes are on the crystal's structure and ground state.", "The crystal's relaxation moved far from the starting structure.", "Its volume ends 7% smaller than in the measured structure from which it began. The calculation leaves out thermal and zero-point expansion."]}, "run_times": {"this_property": ["r²SCAN single point, 2 runs (76 atoms): 7 s (16 k-points) and 36 s (60 k-points) on 16 vCPUs.", "r²SCAN single point with band energies, 3 runs (76 atoms, 16 k-points): from 15 s (bands at 15 k-points) to 20 s (bands at 61 k-points) on 16 vCPUs (AMD EPYC), summing to 53 s.", "r²SCAN+SOC single point with band energies (76 atoms, 16 k-points, with a search for the band edges over many further k-points): 30 s on 16 vCPUs (AMD EPYC).", "Together these used 34 vCPU-minutes."]}}